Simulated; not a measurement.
{"formula": "La5Si3", "space_group": "I4/mcm", "property": "relaxed structure and ground state", "method": {"name": "B3LYP", "program": "dft", "in_general": "The crystal is relaxed with density functional theory in a plane-wave PAW code, using B3LYP, a hybrid functional that was fitted to molecules, with a fifth of exact exchange, with spin. DFT starts from a learned potential's guess (PET-MAD or PET-OMat) where that lies near the starting structure, and from the starting structure too where the guess goes far. A few collinear magnetic orders are tried wherever a moment survives, and the relaxation keeps the starting symmetry unless such an order lowers it. All this is at 0 K, for perfectly ordered crystals, without zero-point energy, spin–orbit coupling, a Hubbard U or long-range dispersion forces. Here r²SCAN relaxes each crystal first and searches its magnetic orders. B3LYP then relaxes it again on a coarser k-mesh, and its energy is corrected to the usual mesh by the change that r²SCAN shows between the two. In HSE06, where we tested it, that leaves an error of about 2 meV per atom in an insulator, and up to 20 in a metal. Where both functionals give a crystal no moments and a gap of over 0.15 eV, and r²SCAN shows that the coarser mesh displaces its structure, that is corrected in the same way."}, "notes": ["B3LYP began from r²SCAN's result, and ran on a coarser k-mesh. Its energy is corrected to the usual mesh by the change that r²SCAN shows between the two, which in a metal leaves it uncertain by 5 to 20 meV per atom."], "structure": {"cell": {"a": 8.118, "c": 14.291}, "sites": [["La", "4c", 0, 0, 0], ["La", "16l", 0.1787, 0.6787, 0.1458], ["Si", "4a", 0, 0, 0.25], ["Si", "8h", 0.3852, 0.8852, 0]], "relaxed_in": "B3LYP", "starting_structure": "a measured one from the Crystallography Open Database", "before_relaxation": {"space_group": "I4/mcm", "cell": {"a": 7.976, "c": 14.107}, "sites": [["La", "4c", 0, 0, 0], ["La", "16l", 0.1769, 0.6769, 0.1466], ["Si", "4a", 0, 0, 0.25], ["Si", "8h", 0.3865, 0.8865, 0]]}}, "values": {"volume_Å3_per_atom": 29.43, "density_g_per_cm3": 5.49, "formation_energy_eV_per_atom": -0.601, "band_gap_eV": 0.0, "magnetic_order": "ferromagnetic", "net_spin_moment_μB_per_formula_unit": 0.25, "largest_atomic_spin_moment_μB": 0.1}, "measured": ["Measured at an unlisted temperature: a = 7.976 Å and c = 14.107 Å (Gout et al., Journal of Alloys and Compounds 338, 153, 2002; COD 1531377). The relaxed volume is 4.9% larger. In the measured cell, the relaxed fractional coordinates put every atom within 0.03 Å of its measured place."], "notes_on_the_results": {"notes": ["Relaxed La₅Si₃: space group I4/mcm, 16 atoms in the primitive cell, 29.43 Å³ per atom, 5.49 g/cm³", "Neighbours: La1 has 6 Si (4 at 3.26 and 2 at 3.57 Å) and 8 La at 3.64 Å. La2 has 5 Si (1 at 3.16, 2 at 3.21 and 2 at 3.34 Å) and 11 La (3 at 3.40 to 3.64 and 8 at 4.10 to 4.22 Å). Si1 has 10 La (8 at 3.34 and 2 at 3.57 Å). Si2 has 1 Si at 2.64 Å and 8 La (2 at 3.16, 4 at 3.21 and 2 at 3.26 Å).", "Formation energy: −0.601 eV per atom, from double hcp La (space group P6_3/mmc) and Si (space group Fd-3m).", "Magnetism: ferromagnetic, with a net moment of 0.25 μB per formula unit (μ₀M = 0.012 T). The moments within atomic spheres, whose radii are about 0.4 of each atom's shortest bond and so grow with it, are La1 0.10 μB. This order is the lowest that a search in r²SCAN found from eight collinear starts. In r²SCAN itself, the best order with opposed spins lies 40 meV per magnetic atom above parallel spins.", "r²SCAN had relaxed the crystal to 28.32 Å³ per atom.", "Band gap (B3LYP): none, so it is a metal."]}, "run_times": {"this_calculation": ["r²SCAN single point, 5 runs (16 atoms): from 9 s (75 k-points, light settings) to 29 s (72 k-points, spin-polarised, light settings) on 4 vCPUs (AMD EPYC), summing to 1.9 min.", "r²SCAN single point, 10 runs (spin-polarised): from 17 s (16 atoms, 108 k-points, light settings) to 96 s (32 atoms, 64 k-points, light settings) on 16 vCPUs, summing to 6.0 min.", "r²SCAN relaxation, 2 runs (spin-polarised): 38 s (16 atoms, 5×5×5 k-mesh, 5 steps) and 80 s (32 atoms, 75 k-points, 4 steps) on 16 vCPUs.", "r²SCAN single point (16 atoms, 75 k-points, spin-polarised, light settings): 17 s on 16 vCPUs (AMD EPYC).", "B3LYP single point, 2 runs (16 atoms, 16 k-points, spin-polarised): 2.8 to 3.6 min each on 16 vCPUs.", "B3LYP single point, 2 runs (32 atoms, 8 k-points, spin-polarised): 7.3 to 8.8 min each on 32 vCPUs (AMD EPYC).", "B3LYP relaxation (16 atoms, 16 k-points, spin-polarised, 6 steps): 13 min on 16 vCPUs (Intel Xeon).", "Together these used 16 vCPU-hours."]}}